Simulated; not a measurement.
{"material": "amorphous SiO₂/largely crystalline HfO₂ with an oxide layer of Pr, at 10.9×10¹⁴ cations/cm²", "family": "thinner and thicker dipole layers between amorphous silica and largely crystalline hafnia", "design": {"dopant": "Pr", "codopant": null, "share": 50, "cations": 12}, "added_cations_1e14_per_cm2": {"Pr": 10.88}, "method": "Learned potentials made this structure. NEP89 quenched the two films, and PET-MAD relaxed them, and then, with every mass set to 25 u, melted the middle of the stack at 5000 K, held it at 3200 K for 4.5 ps, cooled it to 1400 K in 9 ps and then to 100 K, and relaxed it. r²SCAN in our DFT code at 500 eV (PAW, Γ point, dipole correction) then relaxed it for up to 12 steps, towards 0.12 eV/Å. Atoms tagged 0 stayed where the potentials put them, and those tagged 2 moved as one body. The undoped stacks' and crystalline oxides' values were calculated beforehand in our DFT code, with the same PAW files. A threshold shift is the vacuum step of a blank, which is the same stack with a layer of HfO₂, less this stack's. The learned potential is poor for open 4f shells, so it melted La in place of Pr, and only the DFT relaxation tells the two apart. There Pr is trivalent, with its 4f electrons held in the core, so their levels are left out of the gap. The blank's layer has as many cations as this one. What HSE06 adds to the blank is taken from a blank with eight. No cell was tested for whether bonds still join the silica to the hafnia.", "check_against_measurements": "At this dose the method failed its check. With La, Al and Y, mean shifts from the blank were 0.37 V off, where predicting no shift gives 0.29, though the three came out in the measured order. From the stack with no layer, which wasn't the check's zero, they were 0.20 V off. The measured values were interpolated or scaled from other doses, and the other elements and quantities are unchecked at this one. No measured shift was compared for Pr.", "limits": "There is no silicon channel, gate metal or fixed charge, and the layer was put at the interface by hand. The potentials have no explicit long-range electrostatics. PET-MAD's energies favour large dipoles more than r²SCAN's do, so it probably exaggerates differences between layers. The slab's free faces can set its gap. The melt's height is fixed by an assumed volume for each oxide, which the added thickness mostly repeats.", "note": "This is one small glass. Its step scatters from glass to glass by 0.6 to 1.2 V, depending on the layer, so only the mean of many is a prediction. A state's shares are as our DFT code divides it among the atoms, and another division would give other shares.", "caution": "Some of these results are doubtful; see the notes after them.", "zero_of_the_shifts": "The blank only adds HfO₂ to HfO₂, which should shift nothing, yet its vacuum step lies 0.41 ± 0.05 V from that of the stack with no layer, for an unknown cause. So the zero of these shifts is unsure by about that much, and those from the blank were mostly more negative than the measured ones.", "threshold_shift_of_all_cells_V": {"mean": -0.858, "standard_error": 0.08, "cells": 127, "mean_from_the_stack_with_no_layer": -0.445}, "r2SCAN": {"vacuum_step_hafnia_less_silica_eV": -1.136, "slab_gap_eV": 3.96, "highest_filled_state_shares": {"Si": 0.02, "O": 0.96, "Hf": 0.0, "Pr": 0.02}, "lowest_empty_state_shares": {"Si": 0.0, "O": 0.4, "Hf": 0.6, "Pr": 0.0}, "threshold_shift_V": -0.38, "largest_force_left_eV_per_angstrom": 0.111, "dopants": {"Pr": {"effective_coordination_number": 5.82, "oxygen_bond_angstrom": 2.442, "share_of_its_oxygens_on_Si": 0.53, "share_of_its_oxygens_on_Hf": 0.51}}, "Si_O_Si_bridges": 37, "oxygens_on_one_Si": 22, "O_O_bonds": 0}, "structure_from_the_learned_potentials": {"cell_angstrom": [10.5, 10.5, 31.0], "elements": "Si Si O O O Si O Si Si O O Si O O Si O O O O O O Si O O Si Si Si Si O O O Si O O O O Si O Si O O O O O Si O O O Si O O Si O Si O O Si O O O Si O Si O O O O O Si O Si O Hf O Hf O O O O O O O O O Hf Hf Hf Hf O O O O O O O Hf Hf Hf O O O O O Hf Hf O O O O Hf O Hf O O O Hf O Hf Hf O Hf O O Hf O O O O Hf Hf Hf O Hf O O O O O Hf O Hf O O O O O O Pr O Pr O O O O Pr O O Pr Pr Pr Pr Pr Pr O Pr Pr O O O Pr O O O O", "tags": "110100111011100001001011010000100110001000000011011111000101111100111011111111111121212121222112112221222221222212122122121212212121112121111222111111111111111111111111111111", "positions_angstrom": [[1.021, 4.935, 11.095], [5.772, 7.563, 9.488], [6.332, 1.3, 5.177], [7.036, 2.817, 13.44], [5.314, 8.679, 8.385], [4.929, 1.329, 6.031], [8.872, 2.738, 11.177], [8.545, 4.2, 10.508], [5.629, 6.409, 15.474], [9.841, 3.925, 6.904], [7.419, 4.917, 11.411], [9.338, 1.204, 11.452], [2.745, 1.76, 10.125], [1.359, 10.039, 5.424], [8.41, 9.022, 7.371], [3.289, 8.158, 5.604], [5.456, 6.79, 6.4], [9.955, 5.073, 10.623], [3.045, 9.826, 7.617], [9.927, 9.384, 6.942], [4.539, 6.559, 10.001], [8.284, 3.799, 7.366], [4.503, 10.477, 9.959], [8.09, 0.21, 11.008], [10.483, 0.13, 6.069], [0.676, 3.262, 15.656], [7.74, 1.018, 5.952], [6.879, 6.454, 7.095], [4.402, 2.863, 6.111], [0.426, 1.409, 6.939], [3.3, 0.125, 12.262], [3.821, 6.833, 6.383], [3.861, 0.31, 5.341], [10.205, 7.998, 17.309], [0.233, 3.036, 17.215], [8.003, 7.577, 6.766], [0.567, 2.962, 7.33], [3.082, 6.84, 7.862], [3.864, 1.019, 11.061], [7.867, 2.301, 6.938], [8.279, 9.181, 8.963], [9.19, 0.723, 5.198], [6.716, 6.516, 8.714], [3.444, 5.372, 5.757], [4.472, 10.071, 8.39], [1.948, 3.514, 6.756], [9.795, 0.899, 12.946], [1.418, 5.698, 12.415], [2.856, 9.693, 5.986], [8.264, 9.165, 13.91], [0.217, 0.968, 10.571], [3.391, 5.793, 9.046], [6.555, 8.35, 10.719], [0.899, 9.103, 17.206], [8.104, 3.951, 8.958], [0.556, 2.949, 8.949], [3.469, 4.04, 6.706], [4.008, 10.31, 19.84], [7.447, 10.14, 6.733], [9.976, 2.948, 14.643], [5.56, 2.142, 13.368], [0.513, 8.834, 13.454], [1.198, 2.212, 10.237], [1.227, 3.336, 11.403], [3.98, 4.497, 8.211], [5.157, 0.792, 7.565], [2.119, 5.384, 9.924], [0.498, 10.303, 16.18], [9.46, 8.335, 13.186], [7.414, 4.981, 6.67], [8.075, 9.137, 10.57], [9.112, 8.368, 11.518], [5.845, 3.588, 20.285], [0.581, 3.184, 20.25], [5.632, 8.962, 20.122], [2.452, 2.675, 22.105], [7.036, 10.347, 19.581], [4.268, 0.546, 16.628], [5.587, 10.231, 21.808], [5.649, 8.072, 15.44], [2.464, 4.538, 18.419], [9.364, 2.629, 22.205], [2.342, 9.579, 25.814], [5.802, 7.554, 22.0], [2.34, 2.895, 24.289], [4.1, 9.137, 16.485], [5.84, 8.144, 24.294], [7.661, 4.348, 17.346], [4.091, 6.741, 23.808], [1.2, 9.962, 18.594], [9.342, 9.575, 25.819], [7.59, 9.263, 24.002], [2.34, 1.519, 25.761], [9.305, 8.051, 22.157], [2.12, 0.173, 21.521], [4.093, 0.23, 25.386], [2.294, 9.178, 20.151], [9.065, 3.888, 20.598], [2.341, 6.769, 25.764], [0.591, 9.262, 23.998], [0.594, 6.742, 23.807], [5.497, 8.895, 17.987], [0.59, 4.012, 23.996], [5.841, 2.896, 24.289], [7.592, 0.228, 25.387], [2.338, 4.328, 25.815], [7.589, 6.743, 23.808], [4.056, 2.459, 20.015], [4.09, 1.492, 23.805], [7.591, 5.479, 25.387], [0.593, 1.491, 23.803], [9.341, 2.895, 24.288], [4.432, 4.973, 20.735], [5.842, 4.324, 25.818], [5.751, 2.464, 22.012], [4.09, 5.479, 25.389], [7.592, 1.491, 23.804], [7.73, 6.794, 21.569], [0.592, 5.478, 25.386], [9.341, 6.766, 25.761], [0.662, 1.626, 21.667], [4.091, 4.013, 24.0], [2.076, 5.506, 21.502], [9.341, 8.145, 24.293], [2.3, 8.278, 16.949], [4.094, 9.265, 23.997], [9.341, 1.515, 25.757], [9.56, 5.614, 21.461], [2.342, 8.145, 24.291], [4.09, 1.102, 21.586], [0.592, 0.23, 25.385], [2.326, 8.036, 22.159], [3.875, 6.628, 21.701], [3.288, 9.134, 14.577], [5.84, 9.573, 25.823], [9.954, 0.617, 20.48], [9.342, 4.326, 25.816], [7.686, 2.544, 19.877], [2.594, 3.939, 20.289], [7.21, 4.89, 21.066], [0.553, 6.924, 21.668], [5.842, 1.513, 25.756], [7.592, 4.013, 23.999], [5.838, 6.764, 25.764], [1.359, 4.803, 15.637], [8.956, 5.254, 16.16], [6.433, 5.797, 14.195], [3.623, 3.724, 16.345], [3.865, 7.778, 20.082], [2.027, 6.953, 14.136], [4.555, 3.232, 14.051], [4.979, 2.035, 11.75], [7.789, 2.491, 16.715], [8.974, 4.801, 18.786], [7.734, 8.158, 17.364], [5.782, 0.662, 13.993], [8.036, 10.366, 16.935], [5.184, 5.054, 12.398], [0.423, 5.658, 17.693], [7.769, 0.68, 21.582], [5.117, 9.023, 13.126], [8.207, 0.933, 14.686], [1.577, 0.351, 13.991], [7.328, 7.655, 19.834], [6.12, 1.078, 17.888], [9.824, 1.117, 18.121], [5.79, 3.633, 18.219], [4.09, 5.887, 15.552], [9.545, 6.798, 13.657], [8.682, 4.767, 13.804], [6.443, 5.992, 16.828], [4.132, 6.972, 12.877], [1.987, 2.336, 15.345], [0.962, 7.601, 19.892]]}, "structure_after_r2SCAN": {"cell_angstrom": [10.5, 10.5, 31.0], "elements": "Si Si O O O Si O Si Si O O Si O O Si O O O O O O Si O O Si Si Si Si O O O Si O O O O Si O Si O O O O O Si O O O Si O O Si O Si O O Si O O O Si O Si O O O O O Si O Si O Hf O Hf O O O O O O O O O Hf Hf Hf Hf O O O O O O O Hf Hf Hf O O O O O Hf Hf O O O O Hf O Hf O O O Hf O Hf Hf O Hf O O Hf O O O O Hf Hf Hf O Hf O O O O O Hf O Hf O O O O O O Pr O Pr O O O O Pr O O Pr Pr Pr Pr Pr Pr O Pr Pr O O O Pr O O O O", "tags": "110100111011100001001011010000100110001000000011011111000101111100111011111111111121212121222112112221222221222212122122121212212121112121111222111111111111111111111111111111", "positions_angstrom": [[0.963, 4.799, 11.065], [5.727, 7.531, 9.479], [6.332, 1.3, 5.177], [6.693, 2.815, 13.409], [5.314, 8.679, 8.385], [4.929, 1.329, 6.031], [8.707, 2.719, 11.185], [8.429, 4.194, 10.528], [5.053, 6.411, 15.348], [9.841, 3.925, 6.904], [7.258, 4.914, 11.372], [9.177, 1.189, 11.417], [2.606, 1.612, 9.993], [1.359, 10.039, 5.424], [8.41, 9.022, 7.371], [3.289, 8.158, 5.604], [5.456, 6.79, 6.4], [9.886, 4.999, 10.672], [3.045, 9.826, 7.617], [9.927, 9.384, 6.942], [4.494, 6.517, 9.979], [8.284, 3.799, 7.366], [4.473, 10.462, 9.97], [7.924, 0.202, 10.985], [10.483, 0.13, 6.069], [0.087, 3.296, 15.511], [7.74, 1.018, 5.952], [6.879, 6.454, 7.095], [4.402, 2.863, 6.111], [0.426, 1.409, 6.939], [3.056, 0.082, 12.188], [3.821, 6.833, 6.383], [3.861, 0.31, 5.341], [9.347, 7.992, 16.998], [-0.433, 3.075, 17.039], [8.003, 7.577, 6.766], [0.567, 2.962, 7.33], [3.082, 6.84, 7.862], [3.693, 0.965, 11.018], [7.867, 2.301, 6.938], [8.279, 9.181, 8.963], [9.19, 0.723, 5.198], [6.716, 6.516, 8.714], [3.444, 5.372, 5.757], [4.472, 10.071, 8.39], [1.948, 3.514, 6.756], [9.624, 0.87, 12.91], [1.491, 5.5, 12.361], [2.856, 9.693, 5.986], [7.878, 9.086, 13.72], [0.03, 0.92, 10.503], [3.333, 5.766, 9.033], [6.452, 8.346, 10.712], [0.008, 9.121, 16.887], [8.104, 3.951, 8.958], [0.556, 2.949, 8.949], [3.469, 4.04, 6.706], [3.004, 10.172, 19.63], [7.447, 10.14, 6.733], [9.406, 2.995, 14.476], [5.221, 2.153, 13.4], [0.175, 8.881, 13.468], [1.087, 2.102, 10.196], [1.171, 3.196, 11.382], [3.98, 4.497, 8.211], [5.157, 0.792, 7.565], [2.054, 5.29, 9.87], [-0.353, 10.414, 15.949], [9.176, 8.3, 13.129], [7.414, 4.981, 6.67], [7.959, 9.132, 10.55], [8.998, 8.33, 11.454], [4.869, 3.464, 19.982], [-0.388, 2.995, 19.968], [4.657, 8.869, 19.897], [1.467, 2.543, 21.864], [5.989, 10.301, 19.32], [3.44, 0.404, 16.395], [4.611, 10.12, 21.587], [5.159, 8.062, 15.34], [1.652, 4.566, 18.256], [8.377, 2.508, 21.951], [1.333, 9.438, 25.558], [4.797, 7.413, 21.758], [1.331, 2.754, 24.033], [3.338, 9.012, 16.308], [4.83, 8.003, 24.038], [6.948, 4.294, 17.151], [3.081, 6.6, 23.552], [0.293, 9.873, 18.341], [8.332, 9.434, 25.563], [6.581, 9.122, 23.746], [1.33, 1.378, 25.505], [8.318, 7.924, 21.915], [1.139, 0.048, 21.29], [3.083, 0.089, 25.13], [1.308, 9.053, 19.922], [8.116, 3.803, 20.366], [1.332, 6.628, 25.508], [-0.419, 9.121, 23.742], [-0.416, 6.601, 23.551], [4.63, 8.719, 17.822], [-0.419, 3.872, 23.74], [4.831, 2.755, 24.033], [6.582, 0.087, 25.131], [1.329, 4.186, 25.559], [6.58, 6.602, 23.552], [3.08, 2.342, 19.74], [3.08, 1.35, 23.549], [6.582, 5.338, 25.131], [-0.416, 1.35, 23.547], [8.332, 2.754, 24.032], [3.474, 4.82, 20.549], [4.833, 4.183, 25.562], [4.793, 2.348, 21.718], [3.081, 5.338, 25.133], [6.583, 1.35, 23.548], [6.737, 6.665, 21.351], [-0.418, 5.337, 25.13], [8.332, 6.625, 25.505], [-0.325, 1.485, 21.425], [3.082, 3.872, 23.744], [1.076, 5.382, 21.235], [8.332, 8.004, 24.037], [1.408, 8.302, 16.564], [3.085, 9.124, 23.741], [8.332, 1.374, 25.501], [8.558, 5.46, 21.356], [1.333, 8.004, 24.035], [3.107, 0.976, 21.319], [-0.418, 0.089, 25.129], [1.306, 7.909, 21.9], [2.88, 6.495, 21.433], [2.84, 9.03, 14.364], [4.831, 9.432, 25.567], [8.978, 0.452, 20.268], [8.332, 4.184, 25.56], [6.761, 2.467, 19.595], [1.626, 3.812, 20.047], [6.236, 4.8, 20.703], [-0.449, 6.793, 21.411], [4.833, 1.372, 25.5], [6.582, 3.872, 23.743], [4.829, 6.623, 25.508], [0.716, 4.861, 15.493], [8.224, 5.249, 16.032], [5.938, 5.739, 14.156], [2.975, 3.844, 16.251], [2.87, 7.647, 19.83], [1.524, 6.962, 14.019], [4.177, 3.219, 14.064], [4.685, 2.051, 11.763], [7.208, 2.43, 16.573], [8.217, 4.78, 18.607], [6.94, 8.136, 17.317], [5.444, 0.677, 14.051], [7.35, 10.331, 16.784], [4.737, 5.026, 12.326], [-0.357, 5.706, 17.471], [6.769, 0.665, 21.275], [4.821, 8.995, 13.073], [7.896, 0.879, 14.569], [1.301, 0.362, 13.919], [6.423, 7.616, 19.663], [5.417, 1.018, 17.476], [9.091, 1.177, 17.933], [4.914, 3.479, 17.878], [3.48, 5.979, 15.392], [9.401, 6.76, 13.587], [8.185, 4.808, 13.705], [5.734, 5.951, 16.764], [3.868, 6.989, 12.742], [1.414, 2.391, 15.23], [-0.041, 7.441, 19.613]]}, "notes_on_the_results": {"known_limit": "Where our DFT code holds a lanthanide's 4f shell in the core, it uses pslibrary's PAW files with an added f projector. That projector was set by agreement with VASP, so a repeat in VASP isn't wholly independent. "}, "run_times": ["melt and quench of 2 cells with the learned potential PET-MAD, 64 runs (174 atoms): 2,315 to 6,805 s each on 4 vCPUs (AMD EPYC, Intel Xeon).", "r²SCAN relaxation in our DFT code, 128 runs (174 atoms): 188 to 1,014 s each on 16 vCPUs (AMD EPYC, Intel Xeon).", "HSE06 single point in our DFT code, 4 runs (174 atoms): 614 to 946 s each on 16 vCPUs (AMD EPYC, Intel Xeon)."]}